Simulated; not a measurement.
{"formula": "Ba2Ir2Ga5", "space_group": "P4/mmm", "property": "electric field gradients and quadrupole couplings", "method": {"name": "r²SCAN", "program": "dft", "known_error": "These runs use's own PAW data, which differ from the ground state's."}, "notes": ["The gradients are for atoms at rest. Vzz is the tensor's principal value of largest size. A coupling is the size of eQVzz/h, for the isotope's tabulated quadrupole moment Q (Stone, IAEA, INDC(NDS)-0833, 2021). A site's number counts its element's sites in the structure's order.", "Spin–orbit coupling is left out, which can move the gradients at and beside Ir. In our tests it moved some heavy elements' by next to nothing, and Bi's in Bi₂Se₃ by over half."], "caution": "Some of these results are doubtful; see the notes after them.", "structure": {"cell": {"a": 4.749, "c": 10.38}, "sites": [["Ba", "1a", 0, 0, 0], ["Ba", "1b", 0, 0, 0.5], ["Ir", "2h", 0.5, 0.5, 0.2247], ["Ga", "1c", 0.5, 0.5, 0], ["Ga", "4i", 0, 0.5, 0.2555]], "relaxed_in": "r²SCAN", "starting_structure": "a calculated one from the Alexandria database"}, "values": {"sites": {"Ba1": {"Vzz_1e21_V_per_m2": -0.06, "asymmetry": 0.0, "isotope": "137Ba", "quadrupole_coupling_size_MHz": 0.328, "highest_NQR_line_MHz": 0.164}, "Ba2": {"Vzz_1e21_V_per_m2": 1.03, "asymmetry": 0.0, "isotope": "137Ba", "quadrupole_coupling_size_MHz": 5.9, "highest_NQR_line_MHz": 2.95}, "Ir": {"Vzz_1e21_V_per_m2": 11.0, "asymmetry": 0.0, "Vzz_axis": "along c (towards a neighbouring Ga)", "isotope": "191Ir", "quadrupole_coupling_size_MHz": 217, "highest_NQR_line_MHz": 109}, "Ga1": {"Vzz_1e21_V_per_m2": -24.2, "asymmetry": 0.0, "isotope": "69Ga", "quadrupole_coupling_size_MHz": 100, "highest_NQR_line_MHz": 50.1}, "Ga2": {"Vzz_1e21_V_per_m2": -22.5, "asymmetry": 0.25, "isotope": "69Ga", "quadrupole_coupling_size_MHz": 92.8, "highest_NQR_line_MHz": 46.9}}}, "ground_state": {"method": "r²SCAN", "program": "dft", "energy_above_hull_meV_per_atom": 56, "magnetic_order": "none"}, "notes_on_the_results": {"notes": ["By Löwdin's projections in the DFT code, Ir's d orbitals hold 8.05 electrons, and dxy + dx²−y² − (dxz + dyz)/2 − dz² is −0.10, with z along the axis of Vzz. These counts move charge from anions to cations, so they compare only between sites with like neighbours, and to about 0.03 electron. A positive imbalance makes Vzz more positive, but uneven p orbitals, which aren't counted, often outweigh it.", "The gradient at Ir is less sure than the known error says.", "At Ba1, Ba2, Ga1 and Ga2, a coarser mesh of k-points may change the gradient by up to a quarter, or by 0.04 × 10²¹ V/m² where it is small."]}, "run_times": {"this_property": ["r²SCAN single point with electric field gradients (9 atoms, 1,690 k-points): 72 s on 4 vCPUs (Intel Xeon).", "r²SCAN single point with electric field gradients on a coarser k-mesh as a check (9 atoms, 768 k-points): 36 s on 4 vCPUs (Intel Xeon).", "r²SCAN single point (9 atoms, 384 k-points): 24 s on 4 vCPUs (AMD EPYC).", "Together these used 8.8 vCPU-minutes."]}}